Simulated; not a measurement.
{"formula": "Y2CoGa3", "space_group": "Cm", "property": "altermagnetism and spin splitting", "method": {"name": "r²SCAN", "program": "dft", "known_error": "Its classing of a given order agreed with a second analysis for all 137 antiferromagnets in our tests, so it is as sure as the calculated order and structure."}, "notes": ["These values belong to the calculated collinear order, which may well not be the real one, and another order would have others.", "The remaining notes are on the crystal's structure and ground state.", "r²SCAN puts the magnetic metals Cr, Fe and Co too low in energy beside many of their compounds, so one that has been made can seem unstable, most of all where that element is among its competing phases.", "A non-collinear magnetic order, of which none was calculated, may be lower.", "r²SCAN can give a metal moments that are too large, or that the real one lacks, and can choose the wrong order."], "caution": "The crystal's structure or ground state is in some doubt; see the notes after the results.", "structure": {"cell": {"a": 10.322, "b": 4.353, "c": 7.205, "beta": 133.75}, "sites": [["Y", "2a", 0, 0, 0], ["Y", "2a", 0.0644, 0, 0.5605], ["Co", "2a", 0.3573, 0, 0.5277], ["Ga", "2a", 0.3637, 0, 0.1677], ["Ga", "2a", 0.674, 0, 0.9421], ["Ga", "2a", 0.7052, 0, 0.4142]], "relaxed_in": "r²SCAN", "starting_structure": "a calculated one from the Alexandria database"}, "values": {"is_altermagnet": false, "largest_spin_moment_within_a_sphere_μB": 1.59}, "ground_state": {"method": "r²SCAN", "program": "dft", "energy_above_hull_meV_per_atom": 58, "magnetic_order": "antiferromagnetic"}, "notes_on_the_results": {"notes": ["In the calculated order, spins are opposed in all of the Co–Co pairs at 4.35 Å and in half at 5.60 Å. The real crystal's pattern can be another.", "It isn't an altermagnet, since a translation takes one spin's atoms to the other's, which makes the two spins' bands the same at every k-point. None of the orders that were searched is one.", "The remaining notes are on the crystal's structure and ground state.", "Another structure of this formula, one built by analogy with a form of Er₂CoGa₃, in space group P6_3/mmc, lies 37 meV per atom below the crystal."]}}